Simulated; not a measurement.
{"formula": "MgF2", "space_group": "P4_2/mnm", "property": "the electronic permittivity and Born charges in a chosen functional, on the same structure", "method": {"name": "the electrons' response, starting from the crystal as relaxed in r²SCAN", "program": "our DFT code", "settings": {"functional": "hse06"}, "run_in": "HSE06", "as_run": ["Our DFT code calculated the response to a field by perturbation theory in HSE06, on the structure from r²SCAN."], "by_quantity": ["birefringence: HSE06, on the structure from r²SCAN, of the electrons alone, at long wavelengths; in size", "electronic permittivity: HSE06, on the structure from r²SCAN", "refractive index: HSE06, on the structure from r²SCAN, of the electrons alone, at long wavelengths"], "in_general": "Perturbation theory in the chosen functional, with no U, gives the electrons' response to a uniform field, with local fields and exchange and correlation. The structure and magnetic order stay the ground state's, so a difference between functionals is the electrons' alone. Against about 20 crystals' measurements, the mean permittivity in PBEsol was typically 10% high, in r²SCAN 4% high and in HSE06 2% off, more at narrow gaps. Our DFT code, or in a repeat VASP, gives the permittivity and the Born charges, and our own scripts impose the crystal's symmetry and the charges' sum rule, and take square roots for the indices."}, "notes": ["Our DFT code calculated the response to a field by perturbation theory in HSE06, on the structure from r²SCAN."], "structure": {"cell": {"a": 4.622, "c": 3.047}, "sites": [["Mg", "2a", 0, 0, 0], ["F", "4f", 0.3029, 0.3029, 0]], "relaxed_in": "r²SCAN", "starting_structure": "a measured one from the Crystallography Open Database"}, "values": {"electronic_permittivity_in_HSE06": 1.92, "refractive_index_in_HSE06": 1.385, "birefringence_in_HSE06": 0.012}, "notes_on_the_results": {"notes": ["Electronic permittivity ε∞, with the ions held: 1.91 in the plane of a and b and 1.94 along c, with a mean of 1.92. Well below the gap and above the vibrations, the mean gives a refractive index of 1.385, and the birefringence is 0.012, with the higher index for a field along c.", "Born charges in e, as means over directions: Mg +2.02, F −1.01 (principal values −1.20, −1.04 and −0.79)."]}, "run_times": {"this_calculation": ["Our DFT code, HSE06 single point (6 atoms, 48 k-points): 4 s on 16 vCPUs (Intel Xeon).", "Our DFT code, HSE06 DFPT permittivity and Born charges with their ground state (6 atoms, 48 k-points): 19 s on 16 vCPUs (Intel Xeon).", "Together these used 6.1 vCPU-minutes."]}}